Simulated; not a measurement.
{"formula": "Li3Ce2PuS6", "space_group": "C2/m", "property": "orbital make-up of the electronic states", "method": {"name": "r²SCAN, with Löwdin's projections of the states", "program": "our DFT code", "known_error": "In our tests on 61 crystals, our DFT code and VASP agreed within 0.05 eV on a centre and 1 point on a share nine times in ten, but another choice of orbitals often changes a share by 10 to 60% of itself, and typically moves a centre by 0.1 eV, or by 0.3 for an early metal's d and 0.7 for a metal's p."}, "notes": ["Our DFT code projects the states on free atoms' orbitals, made orthogonal by Löwdin's method, and our own script averages over energy, so counts and shares are approximate.", "A shell's centre is the mean energy of the middle 80% of its filled states, over all its element's atoms, and its marks are the means around their 10% and 90% points. Its count includes its share of the bonds, so a formally empty shell has one too.", "In reality the 5f states of Pu are much changed by spin–orbit coupling and by correlation, which are left out, so their figures are only a rough guide.", "The shares of the highest filled and the lowest empty state are means over any states that are degenerate with them. Those within 0.3 eV can differ, since a flatter band nearby can outweigh that state.", "The rest of the states lies in shells that aren't named, such as most elements' outer s, or in no orbital, as between the atoms. Most metals' empty p shells aren't projected on, so their neighbours' counts and shares take in part of that weight.", "The d shells of Ce and Pu are wide enough to take in part of the neighbours' states, so their weight in the filled states can be too high.", "These states are calculated without spin–orbit coupling, which would split Ce 4f.", "The remaining notes are on the crystal's structure and ground state.", "r²SCAN leaves the 4f electron of trivalent Ce at the Fermi level, which can make an insulator a metal. A partly filled 4f shell has several states in r²SCAN, and a calculation can end in one that is up to 0.1 eV per atom above the lowest.", "A partly filled 5f shell has several states in r²SCAN, and a calculation can end in one that is up to 0.1 eV per atom above the lowest, with another gap and another ranking of the magnetic orders.", "r²SCAN puts the filled 5f levels of plutonium too high and the empty ones too low, so the real gap may be much wider than r²SCAN's.", "r²SCAN can choose the wrong magnetic order, or give one to a crystal that really has none."], "caution": "The crystal's structure or ground state is in some doubt; see the notes after the results.", "values": {"filled_shells": {"Ce 5d": {"electrons_per_atom": 1.8, "centre_eV": null, "lower_mark_eV": null, "upper_mark_eV": -2.7}, "Ce 4f": {"electrons_per_atom": 1.2, "centre_eV": -0.35, "lower_mark_eV": -2.7, "upper_mark_eV": 0.0}, "Pu 6d": {"electrons_per_atom": 2.0, "centre_eV": null, "lower_mark_eV": null, "upper_mark_eV": -2.9}, "Pu 5f": {"electrons_per_atom": 5.3, "centre_eV": -1.2, "lower_mark_eV": -2.8, "upper_mark_eV": -0.7}, "S 3p": {"electrons_per_atom": 4.8, "centre_eV": -3.33, "lower_mark_eV": -4.5, "upper_mark_eV": -2.4}}, "shares_within_0.3_eV_of_the_valence_band_top_percent": {"Ce 4f": 97, "Pu 5f": 1}, "shares_within_0.3_eV_of_the_conduction_band_bottom_percent": {"Pu 5f": 82, "Ce 4f": 7, "S 3p": 5, "Ce 5d": 4, "Pu 6d": 1, "the rest": 2}, "shares_of_the_highest_filled_state_percent": {"Ce 4f": 100}, "shares_of_the_lowest_empty_state_percent": {"Pu 5f": 82, "Ce 5d": 10, "Ce 4f": 3, "S 3p": 3, "Pu 6d": 1, "the rest": 2}, "other_spins_edge_below_the_valence_band_top_eV": 2.02, "other_spins_edge_above_the_conduction_band_bottom_eV": 0.59, "top_and_bottom_have_opposite_spins": false}, "structure": {"cell": {"a": 7.042, "b": 12.265, "c": 6.611, "beta": 110.69}, "sites": [["Li", "2a", 0, 0, 0], ["Li", "4g", 0, 0.3417, 0], ["Ce", "4h", 0, 0.1673, 0.5], ["Pu", "2d", 0, 0.5, 0.5], ["S", "4i", 0.2553, 0, 0.7538], ["S", "8j", 0.2522, 0.1641, 0.2455]], "relaxed_in": "r²SCAN", "starting_structure": "a calculated one from the Alexandria database"}, "ground_state": {"method": "r²SCAN", "program": "our DFT code", "energy_above_hull_meV_per_atom": 30, "magnetic_order": "ferromagnetic", "kind_of_order_is_decided_in_this_method": false}, "notes_on_the_results": {"notes": ["Part of Ce 5d lies far down, among the s bands, which pull its lower mark down to −12.7 eV, and can pull its centre too, which comes out at −4.60 eV, so neither is given as a value.", "Part of Pu 6d lies far down, among the s bands, which pull its lower mark down to −13.1 eV, and can pull its centre too, which comes out at −5.45 eV, so neither is given as a value.", "Energies are from the valence-band top, and states are counted down to −12 eV, or −17 for Ce 5d, Pu 6d and S 3p. A shell may have gaps between its marks, so its centre is a mean and needn't be a level. Weight in a distant band can pull a mark far out, and the centre too.", "The remaining notes are on the crystal's structure and ground state.", "The ground state's moments on plutonium are the spins alone, without the orbital moments that spin–orbit coupling brings. The real moments on plutonium, and their order, may be quite different, or they may vanish.", "The magnetic order is undecided, since the states that were compared may fill their orbitals differently."]}, "run_times": {"this_property": ["Our DFT code, r²SCAN single point with density of states (12 atoms, 5×5×5 k-mesh, 900-point k-mesh for the density of states, spin-polarised): 2.1 min on 16 vCPUs (Intel Xeon)."]}}